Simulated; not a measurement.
{"kind": "a ferroelectric domain wall's energy and its barrier to moving", "material": "HfO₂", "phase": "the polar orthorhombic phase (Pca2₁), with its long axis a, its polar and spacer layers of oxygen stacked along b, and its polar axis c. Its non-polar parent is taken as the cubic fluorite", "condition": "a bulk crystal strained across its polar axis, by 0% along a and +3% along b, with c relaxed, as in a film", "wall": "180° wall on (010), with the tetragonal pattern reversed and the polar layers in register, which is locally Pbca", "domains": "B is A under the operation (a,b,−c) about a cation's site of the cubic fluorite. The tetragonal pattern is the oxygen columns' alternating shift along a.", "route": "As the wall moves, each oxygen stays within its own tetrahedron of cations. A layer at the wall can shear into the monoclinic phase, which may be lower, and isn't counted as a form of this wall.", "method": "Plane-wave PAW DFT at 0 K, with no applied field and no zero-point energy, in our DFT code, whose builds are named with the runs below. The main method is r²SCAN+rVV10, on whose forces the structures were relaxed. The periodic cell has 132 sites and two walls, and is 57 Å long. Its first two vectors are the single domain's, and its third was free, under that domain's own stress, so that the energies are enthalpies. The two domains were joined at a plane and relaxed, from 1 start. The learned potential PET-MAD then relaxed 15 shaken or shifted copies of one wall, and found no other low form that passed our tests, which bar a sheared one. The step is a climbing elastic band of 9 images, on which one wall moves by 5.17 Å to its next like place, everywhere at once. PET-MAD relaxed 4 starting paths, and DFT 2 of them, with steps that the potential proposed. The barrier counts from the wall's own form, and a band can pass a monoclinic layer that lies lower than its images show. For those starts and steps, a rough term for long-range electric fields was added to the potential. All that was done again in r²SCAN and PBEsol, each from its own relaxed crystal. The values in LDA and HSE06 are single points on the main method's structures, stretched to each one's own lattice, which tend to agree better than separate relaxations would. Our DFT code's energies are on a 4×4×1 k-mesh through Γ, where the relaxations had it shifted, at a cutoff of 540 eV (510 in HSE06). Its search for lower electronic states was on for each of those points, which were closed shells, without spin. A real wall moves far more easily, by small nuclei and with the help of heat.", "numerical_checks": "In a few early wurtzites and PbTiO₃, VASP's wall energies and barriers on the same structures lay within 3% of these. In 19 walls a search three times as wide changed no energy by over 0.1%, and lowered no barrier by over 3.4 mJ/m² (7%). In short cells of 17 wurtzites and PbTiO₃ the RPA's wall energies lay 3 to 14% over r²SCAN's, and its barriers within 9%. In AgI, CuI and CuBr its energies were 25 to 290% higher, and its barriers up to 41%. In nine fluorites its energies lay within 3%, but for the Pbca wall's, which were about 10 mJ/m² (35 to 71%) lower, and its barriers were up to 54% higher. In longer cells GaN's values moved by under 1%, and the energy and barrier of PbTiO₃'s 90° wall by 1.5 and 11%.", "series": ["The 180° wall on (010), with the tetragonal pattern reversed and the polar layers in register, which is locally Pbca, moving so that each oxygen stays within its own tetrahedron of cations, in bulk HfO₂ that is strained across its polar axis, changing the strain along b"], "lab_check": "No measured wall energy, barrier or binding energy was found for HfO₂ or ZrO₂, so these values are unchecked. Of the first twelve 180° walls calculated in Hf₀.₅Zr₀.₅O₂, the main method's lowest is the one that is locally Pbca, which is the one that has been imaged (PMC8814215). That is a weak test, since earlier calculations agree. A preprint's line scans find more La at two of HfO₂'s walls than in the domains (arXiv:2603.15041), and our mark, set beforehand, was that La paired with a vacancy binds by over 0.05 eV at more than half of the walls. It does so at four of the six that were calculated, one of them by only 0.07 eV, and the other two give no binding, since the vacancy hops. That too is weak, as it tests only a sign, and our rule for telling a hop was settled after those runs.", "wall_energy_mJ_per_m2": {"r²SCAN+rVV10": -10.9, "r²SCAN": 0.0, "PBEsol": -6.0, "LDA": -13.6, "HSE06": 4.5}, "barrier_to_one_step_mJ_per_m2": {"r²SCAN+rVV10": 610.0, "r²SCAN": 580.1, "PBEsol": 552.2, "LDA": 583.8, "HSE06": 552.5}, "agreement": "The methods disagree on the sign of the wall's energy, and span 133% of the largest value. The methods agree on the sign of the barrier, and span 9% of the largest value.", "frame": "The wall lies in the xy plane, with the domain A above it and B below, and a step moves it upwards, so that B grows. From the non-polar parent, A's cations are shifted against its anions towards +x, and B's towards −x, and at a 90° wall both towards +z as well. A row is a line of atoms along x.", "in_r²SCAN+rVV10": {"single_domain": {"lattice_Å": {"a": 5.231, "b": 5.168, "c": 4.995}, "tensile_stress_GPa": {"a": 3.2, "b": 11.3, "c": 0.0}, "change_of_polarisation_as_the_wall_passes_by_Berry_phases_µC_per_cm2": 99.9}, "expansion_across_the_wall_pm": -2, "offset_of_A's_cation_lattice_from_B's_along_x_and_y_pm": [-8, 0], "rows_across_the_wall": {"columns": "element, height above the wall (Å), shift along x (Å) from the middle of its four cations in the cubic parent", "rows": ["O -7.8 0.551", "O -7.8 0.553", "O -5.2 0.005", "O -5.2 0.005", "O -2.6 0.577", "O -2.6 0.587", "O 0.0 0.013", "O 0.0 -0.013", "O 2.6 -0.586", "O 2.6 -0.577", "O 5.2 -0.005", "O 5.2 -0.005", "O 7.7 -0.553", "O 7.7 -0.551"]}, "bonds_and_charges": {"about": "An ion's neighbours are the counter-ions within 1.27 times the mean of its three shortest bonds.", "in_a_domain": {"O": {"least_and_most_Bader_charge": [-1.38, -1.36]}, "Hf": {"ions_by_number_of_neighbours": {"7": 4}, "shortest_mean_longest_bond_Å": [2.054, 2.157, 2.253], "least_and_most_Bader_charge": [2.74, 2.74]}}, "within_2.9_Å_of_the_wall": {"O": {"least_and_most_Bader_charge": [-1.38, -1.36]}, "Hf": {"ions_by_number_of_neighbours": {"7": 4}, "shortest_mean_longest_bond_Å": [2.057, 2.155, 2.223], "least_and_most_Bader_charge": [2.74, 2.74]}}, "the_same_at_the_top_of_the_step": {"O": {"least_and_most_Bader_charge": [-1.38, -1.35]}, "Hf": {"ions_by_number_of_neighbours": {"7": 2, "8": 2}, "shortest_mean_longest_bond_Å": [2.051, 2.196, 2.452], "least_and_most_Bader_charge": [2.73, 2.76]}}}, "step": {"wall's_area_in_the_cell_Å2": 26.1, "images'_energies_meV": [0, 121, 682, 995, 631, 45, 616, 994, 685, 154, 0], "share_of_the_step's_dipole_by_formal_charges": [0.0, 0.06, 0.19, 0.35, 0.48, 0.5, 0.52, 0.65, 0.8, 0.92, 1.0], "furthest_move": "O, by 1.72 Å", "order": "The cell's 2 moving rows go one after another.", "field_that_would_tilt_every_image_below_the_start_to_first_order_MV_per_cm": 42.0}}, "in_r²SCAN": {"lattice_Å": {"a": 5.246, "b": 5.181, "c": 5.011}, "tensile_stress_GPa": {"a": 3.0, "b": 11.2, "c": 0.0}, "change_of_polarisation_as_the_wall_passes_by_Berry_phases_µC_per_cm2": 95.7}, "in_PBEsol": {"lattice_Å": {"a": 5.228, "b": 5.168, "c": 4.992}, "tensile_stress_GPa": {"a": 3.0, "b": 10.7, "c": 0.0}, "change_of_polarisation_as_the_wall_passes_by_Berry_phases_µC_per_cm2": 100.6}, "band_edges": {"about": "On the k-mesh, with the potentials lined up in the middles of the domains.", "r²SCAN+rVV10": {"gap_of_a_single_domain_eV": 4.902, "gap_of_the_cell_with_walls_eV": 4.775, "shifts_of_its_valence_and_conduction_edges_eV": [-0.01, -0.13]}, "HSE06": {"gap_of_a_single_domain_eV": 6.044, "gap_of_the_cell_with_walls_eV": 5.909, "shifts_of_its_valence_and_conduction_edges_eV": [0.0, -0.14]}}, "structure_in_r²SCAN+rVV10": {"about": "The atoms within 5.5 Å of the plane where the domains were joined, in Å.", "cell": [[4.995, 0.0, 0.0], [0.0, 5.231, 0.0], [0.0, 0.002, 56.804]], "atoms": ["O 1.294 1.400 -4.971", "O 3.791 1.216 -4.971", "O 1.293 4.017 -5.347", "O 3.791 3.829 -5.347", "Hf 0.042 2.781 -3.949", "Hf 2.539 -0.166 -3.949", "O 1.854 0.677 -2.194", "O 4.352 1.939 -2.194", "O 1.864 3.293 -2.958", "O 4.361 4.553 -2.958", "Hf 0.016 0.173 -1.200", "Hf 2.513 2.443 -1.200", "O 1.264 1.359 0.206", "O 3.761 1.256 0.206", "O 1.238 3.872 -0.209", "O 3.735 3.974 -0.208", "Hf -0.011 2.788 1.198", "Hf 2.486 -0.173 1.198", "O 0.638 1.937 2.955", "O 3.135 0.677 2.956", "O 0.647 4.554 2.191", "O 3.144 3.292 2.191", "Hf -0.037 0.165 3.947", "Hf 2.460 2.450 3.947", "O 1.209 1.214 5.345", "O 3.706 1.401 5.345", "O 1.208 3.831 4.969", "O 3.705 4.015 4.969"]}, "run_times": ["r²SCAN+rVV10 relaxation of the unit cell in our DFT code, with starts or steps proposed by the learned potential PET-MAD, and its Berry phases, 2 runs (12 atoms): 73 to 75 s each on 8 vCPUs (AMD EPYC).", "r²SCAN+rVV10 relaxations and elastic bands of a clean wall in our DFT code, with starts or steps proposed by the learned potential PET-MAD and a rough term for long-range fields (132 atoms): 7,534 s on 16 vCPUs (AMD EPYC).", "r²SCAN+rVV10 single points in our DFT code, with a search for lower electronic states (132 atoms): 1,677 s on 16 vCPUs (Intel Xeon).", "LDA relaxation of the unit cell in our DFT code, with starts or steps proposed by the learned potential PET-MAD, and its Berry phases, 2 runs (12 atoms): 55 to 109 s each on 8 vCPUs (AMD EPYC, Intel Xeon).", "LDA single points in our DFT code, with a search for lower electronic states (132 atoms): 341 s on 16 vCPUs (Intel Xeon).", "HSE06 relaxation of the unit cell in our DFT code, with starts or steps proposed by the learned potential PET-MAD, 2 runs (12 atoms): 63 to 84 s each on 8 vCPUs (AMD EPYC, Intel Xeon).", "HSE06 single points in our DFT code, with a search for lower electronic states (132 atoms): 4,949 s on 60 vCPUs (Intel Xeon).", "r²SCAN relaxation of the unit cell in our DFT code, with starts or steps proposed by the learned potential PET-MAD, and its Berry phases, 2 runs (12 atoms): 61 to 62 s each on 8 vCPUs (AMD EPYC).", "r²SCAN relaxations and elastic bands of a clean wall in our DFT code, with starts or steps proposed by the learned potential PET-MAD and a rough term for long-range fields (132 atoms): 10,092 s on 16 vCPUs (Intel Xeon 6975P-C).", "r²SCAN single points in our DFT code, with a search for lower electronic states (132 atoms): 1,223 s on 16 vCPUs (Intel Xeon).", "PBEsol relaxation of the unit cell in our DFT code, with starts or steps proposed by the learned potential PET-MAD, and its Berry phases, 2 runs (12 atoms): 63 to 90 s each on 8 vCPUs (AMD EPYC).", "PBEsol relaxations and elastic bands of a clean wall in our DFT code, with starts or steps proposed by the learned potential PET-MAD and a rough term for long-range fields (132 atoms): 15,369 s on 16 vCPUs (Intel Xeon).", "PBEsol single points in our DFT code, with a search for lower electronic states (132 atoms): 258 s on 16 vCPUs (Intel Xeon)."]}